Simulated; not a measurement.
{"property": "core-level binding energies and their shifts (XPS)", "surface": "amorphous Al₂O₃ with 7.2 F per nm²", "species": "O (oxygen atom), adsorbed whole. It is bonded to 1 Al and 1 O of the surface. Within the slab 1 Al–O bond opened.", "structure_from": "r²SCAN+rVV10 in our DFT code relaxed it, after a search with a learned potential. It's the lowest structure found in which the adsorbate stays whole, and its reactions, which may lead lower, weren't searched for. In that functional it lies at -2.16 eV from the clean slab and the free adsorbate.", "series": ["Core levels after adsorption of single atoms on amorphous Al₂O₃ with 7.2 F per nm², changing the element", "Core levels after adsorption of OHx on amorphous Al₂O₃ with 7.2 F per nm², changing the number of H", "Core levels after adsorption of O on amorphous Al₂O₃, changing how the surface is ended"], "slab": "The slab was cut from a glass that the learned potential PET-MAD-S 1.6 quenched from the melt, and that r²SCAN+rVV10 relaxed to zero stress. Its lower part is held, and carries three split water molecules. That potential placed the water, and annealed the slab, and r²SCAN+rVV10 then chose among several forms. The top's F atoms took the places of the hydroxyls from four split water molecules. Here its cell has 36 Al, 54 O, 8 F and 6 H in all, on 1.11 nm², which makes 0.90 of the added species per nm². This is one patch of 1.1 nm² of one glass, whose sites differ from each other and from other patches'. The clean face is metastable, as a rearranged form of a slab of 103 atoms lies about 1.2 eV lower in r²SCAN+rVV10.", "definition": "A binding energy is the energy that takes one electron out of that atom's core shell, with the other electrons relaxed and the nuclei held, as in the main line of an X-ray photoelectron spectrum (XPS). It counts from the clean face's vacuum level, with the substrate's own lines held where they are on the clean face, as spectra are aligned in practice. A measured spectrum counts from the sample's Fermi level, and so lies several eV lower, so it's the distances between the lines here, the substrate's included, that compare with one. A shift is this line less the other, so that a positive one is a higher binding energy. Its initial-state part is the change in the depth of the shell's Kohn–Sham level without a hole, and its final-state part is the rest, which is negative where the hole is better screened. Satellites, multiplets and vibrations are left out.", "method": "Plane-wave PAW DFT in VASP 6.6.1, in r²SCAN, HSE06 and PBEsol, all on that one structure, with a cutoff of 450 eV, real-space projectors, Gaussian smearing of 0.05 eV, the Γ point, and the Coulomb kernel cut off across the vacuum. The PAW files are Al_GW, O, F and H. Each energy is the difference of two self-consistent total energies, with and without the hole (ΔSCF). The hole is spherical and has no spin, and the rest of the core is frozen. The runs have no spin. The electron leaves the slab. Our own classical correction turns the thin slab, with a hole in every cell, into a thick solid with one hole. It treats the hole as a charge in a layered dielectric (after Komsa and Pasquarello, Phys. Rev. Lett. 110, 095505, 2013), whose permittivity is the slab's own answer to a field in r²SCAN. With a hole the bands' fillings are held, with few or no empty bands, so VASP's warnings of too few bands and of their order are expected. The energy is minimised until a step gains under 3 meV, or for at most 16 steps (twice, if those still gain over 30), in PBEsol from the ground state's orbitals, and then in each other functional from the last one's. That aims at the state which grows out of the ground state, though where the hole pulls an empty level down, electrons can drift into it. Charges are Bader's, from critic2, and count the hole's own. They're only a rough guide to a shift, since a hole makes its atom's basin swell, and the border between two atoms of one element moves easily. So a species' gain of Bader electrons overstates what the hole draws from the slab, most of all where its atom is bonded to the surface. A bond here is a distance within about 0.4 Å of the sum of two covalent radii.", "scale": "The calculation gives only differences, so each functional is made to match one measured line of each element, which no shift depends on: O 1s at 539.9 eV in H2O gas (as given by Ozaki et al., 2016); Al 2p3/2 at 72.7 eV from the Fermi level in aluminium (as given by Preobrajenski et al., 2021), with HSE06 made to match r²SCAN on AlCl3 gas instead. ", "known_errors": "Our lab check was on OH, water and small molecules on oxides, half of them on TiO₂. r²SCAN missed 14 measured shifts between two lines of one element in one sample by 0.30 eV on average, or 11% of their mean size (HSE06 by 0.31 eV and PBEsol by 0.29 eV), and by 1.1 at most, and had the right sign in 14 of the 14 of 0.2 eV or more. It missed 4 distances between lines of unlike elements by 0.34 eV on average, or 0.16% (HSE06 by 0.26 eV and PBEsol by 0.53 eV), and by 0.5 at most. That met our own marks. It had no case like this one, with such a species on this sort of substrate, so these values' errors may be larger. The scale of Al is set in a metallic crystal, and carries over to other materials less well. On such scales r²SCAN's binding energies of gases were off from measurements by -0.1 to +0.1 eV for Sn, -1.2 to -0.3 eV for Ti, -1.1 to -0.3 eV for Cr, +0.3 to +0.4 eV for Fe and +0.2 to +0.9 eV for Co (at most 0.3%), and no other element was tested. A distance between such a line and another element's has that error too, and shifts between like compounds should be surer. On the molecules by which we chose the PAW files, r²SCAN's shifts differed on average from those of all-electron PySCF, whose whole core relaxes, by 0.03 eV for O (2%; 8 molecules; 0.05 eV in the final-state part alone) and 0.15 eV for Al (6%; 6 molecules; 0.09 eV in the final-state part alone). In tests on a few insulators and semiconductors, a line moved by 0.03 eV on average and 0.16 at most with the holes twice as far apart, at the same coverage (21 holes, in PBEsol); by 0.03 eV on average and 0.10 at most with a thicker slab (9 holes, in PBEsol); by 0.01 eV on average and 0.08 at most with a finer k-mesh (15 holes, in PBEsol); by 0.03 eV on average and 0.13 at most with a cutoff of 600 eV and exact projectors (9 holes, in r²SCAN). Between our thin slabs of one compound, the distance of the substrate's own lines from each other varies by up to about 0.4 eV (0.7 in SrTiO₃). No shift of a surface species from a free molecule was checked against measurements, and such a one also has the error of the face's vacuum level. The lines are for this coverage, and include the field of the species in the other cells. In three PBEsol tests outside metals, a quarter of the coverage moved a line by 0.14 to 0.37 eV, or 14 to 27% of the species' change to the vacuum level. A line also depends on its structure: bonds 0.02 Å shorter moved one molecule's Hf 4f by 0.22 eV.", "substrate": {"about": "Its own lines are of a hole on one atom near the clean slab's middle, which is only 5 Å under its outermost atoms, moved by their initial-state shifts to the mean of that element's atoms there.", "binding_energy_eV": {"Al 2p3/2": {"r²SCAN": 81.18, "HSE06": 81.2, "PBEsol": 80.92}, "O 1s": {"r²SCAN": 537.72, "HSE06": 537.72, "PBEsol": 537.74}}, "standard_deviation_of_those_atoms'_levels_in_r²SCAN_eV": {"Al": 0.41, "O": 0.36}, "electronic_permittivity_in_the_slab's_middle_in_r²SCAN": 2.7, "change_of_the_vacuum_level_from_the_clean_face's_in_r²SCAN_eV": 0.12}, "lines": [{"line": "O 1s", "atom": "O1", "which_is": "O, bonded to O and Al of the surface", "atoms_like_it_with_itself": 1, "bond_lengths_ang": {"surface O": [1.48], "surface Al": [1.83]}, "height_over_the_clean_face's_outermost_heavy_atom_ang": -2.0, "doubt": "Its energy was slow to settle, probably as electrons drifted into a level that the hole pulls down. So every functional's value may include some or all of that transfer, and a measured line may be split, or lie higher. ", "binding_energy_eV": {"r²SCAN": 538.75, "HSE06": 538.89, "PBEsol": 538.7}, "shifts": [{"from": "the substrate's own line", "eV": {"r²SCAN": 1.03, "HSE06": 1.18, "PBEsol": 0.96}, "initial-state_part_in_r²SCAN_eV": 0.79, "final-state_part_in_r²SCAN_eV": 0.24}, {"from": "free H2O's O bonded to 2 H", "eV": {"r²SCAN": -1.15, "HSE06": -1.0, "PBEsol": -1.2}, "initial-state_part_in_r²SCAN_eV": 1.82, "final-state_part_in_r²SCAN_eV": -2.97}], "in_r²SCAN": {"bader_charge_without_and_with_the_hole_e": [-0.74, -0.38], "species'_gain_of_bader_electrons_with_the_hole": 0.64, "correction_for_the_hole's_images_already_included_eV": 2.66}}, {"line": "O 1s", "atom": "O2", "which_is": "surface O bonded to 2 Al, and to O of the species", "atoms_like_it_with_itself": 1, "bond_lengths_ang": {"Al": [1.82, 1.84], "species O": [1.48]}, "height_over_the_clean_face's_outermost_heavy_atom_ang": -2.0, "binding_energy_eV": {"r²SCAN": 539.63, "HSE06": 539.69, "PBEsol": 539.62}, "shifts": [{"from": "the substrate's own line", "eV": {"r²SCAN": 1.91, "HSE06": 1.98, "PBEsol": 1.88}, "initial-state_part_in_r²SCAN_eV": 1.78, "final-state_part_in_r²SCAN_eV": 0.13}], "in_r²SCAN": {"bader_charge_without_and_with_the_hole_e": [-0.96, -0.55], "correction_for_the_hole's_images_already_included_eV": 2.65}}, {"line": "Al 2p3/2", "atom": "Al3", "which_is": "surface Al bonded to 2 F and 2 O, and to O of the species", "atoms_like_it_with_itself": 1, "bond_lengths_ang": {"F": [1.65, 2.05], "O": [1.77, 1.91], "species O": [1.83]}, "height_over_the_clean_face's_outermost_heavy_atom_ang": -1.2, "binding_energy_eV": {"r²SCAN": 80.56, "HSE06": 80.58, "PBEsol": 80.3}, "shifts": [{"from": "the substrate's own line", "eV": {"r²SCAN": -0.62, "HSE06": -0.62, "PBEsol": -0.63}, "initial-state_part_in_r²SCAN_eV": -1.09, "final-state_part_in_r²SCAN_eV": 0.47}], "in_r²SCAN": {"bader_charge_without_and_with_the_hole_e": [2.51, 3.0], "correction_for_the_hole's_images_already_included_eV": 2.74}}], "agreement_of_the_functionals": {"shifts_whose_sign_they_agree_on": 4, "shifts_whose_sign_they_disagree_on": 0, "their_mean_span": "0.13 eV, or 11% of the shifts' mean size"}, "clean_face's_top_atoms'_binding_energies_in_r²SCAN_eV": ["Al bonded to 2 F and 2 O, 1.0 Å deep: 81.18", "Al bonded to 2 F and 2 O, 2.4 Å deep: 81.94", "O bonded to 3 Al, 2.1 Å deep: 537.58", "O bonded to 3 Al, 2.3 Å deep: 538.76", "Al bonded to 2 F and 3 O, 1.5 Å deep: 81.08", "Al bonded to F and 4 O, 2.0 Å deep: 82.10", "Al bonded to 4 O and 2 F, 2.7 Å deep: 81.97", "Al bonded to 4 O, 2.9 Å deep: 80.53", "Al bonded to 4 O, 2.7 Å deep: 81.53"], "structure": {"about": "In Å, with z along the outward normal. The atoms with lines are numbered, and the rest of the species and the slab's nearest atoms follow.", "cell_ang": [[10.363, 0.0, 0.0], [-0.074, 10.699, 0.0], [0.0, 0.0, 22.0]], "atoms": ["O1 0.00 0.00 0.00", "O2 0.76 1.26 0.04", "Al3 -1.63 0.12 0.82", "F -1.82 -0.83 2.17", "O -2.41 1.50 0.03", "Al 1.78 1.14 -1.46", "Al 0.22 2.60 1.19", "O -2.69 -0.91 -0.38", "F -0.86 1.59 2.03", "F 1.72 2.96 -1.32", "O -0.35 -2.37 -1.16", "Al -3.46 0.53 -1.17", "O 2.19 -0.61 -1.56", "F 1.58 3.12 1.96", "Al 0.89 -1.61 -2.14", "O 0.62 1.14 -2.86", "O -0.51 3.94 0.28", "Al -2.14 -2.37 -1.14", "Al 0.37 4.13 -1.41", "O -1.12 3.06 -1.96", "O 3.55 1.34 -1.87", "O -2.16 0.38 -2.61", "Al -2.51 2.99 -0.84", "F -4.95 0.93 -0.07"]}, "run_times": ["the ground state of a slab in VASP, in PBEsol and then r²SCAN and then HSE06, with its answer to a field (104 atoms): 778 s on 16 vCPUs (Intel Xeon).", "a core hole of a slab in VASP, in PBEsol and then r²SCAN and then HSE06, 3 runs (104 atoms): 362 to 543 s each on 16 vCPUs (AMD EPYC, Intel Xeon)."]}